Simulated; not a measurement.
{"formula": "TiV2Si2", "space_group": "P4/mbm", "property": "relaxed structure and formation energy", "method": {"name": "r²SCAN", "program": "dft", "known_error": "On alloys and other crystals with few anions or none in our tests, it missed measured formation enthalpies by 0.05 eV per atom and volumes by 1.5% on average. Its competing phases and elements may have used any of our builds. Put on one zero, their energies agreed within 0.13 meV per atom in nine of ten, but about one magnetic run in fifty ended in another state."}, "notes": ["A learned potential took the relaxation's first steps, and DFT finished it. No distortion of lower symmetry was looked for, except any that an order of spins or orbitals brings, so the crystal may be unstable against one.", "The hull is built from a list of measured and predicted phases of these elements, in the same method. Most of those were relaxed by a learned potential and then loosely by DFT, which in a few left the potential's cell as it was.", "In our tests the cohesive energies of 22 transition metals missed by 0.4 eV per atom on average, and a compound carries its elements' errors in proportion.", "The states at the Fermi level are averaged over about 0.1 eV.", "The formation energy is relative to ω-Ti (lower in r²SCAN than its usual form), bcc V and diamond Si.", "Our list of phases has no other structure of this formula, so none was compared."], "values": {"formation_energy_eV_per_atom": -0.649, "energy_above_hull_meV_per_atom": 76, "cohesive_energy_eV_per_atom": 5.32, "band_gap_eV": 0.0, "states_at_fermi_level_per_eV_per_atom": 0.35, "unenhanced_sommerfeld_coefficient_mJ_per_K2_per_mol_of_atoms": 0.82, "density_g_per_cm3": 5.05, "volume_Å3_per_atom": 13.55, "magnetic_order": "none", "dimensions_of_bonding": 3, "is_polar": false, "nearest_neighbours_Å": {"Si–Si": 2.35, "V–Si": 2.45, "Ti–Si": 2.55}, "neighbours": {"Ti": "4 Si at 2.55 Å, 8 V at 2.90 Å and 2 Ti at 3.22 Å", "V": "6 Si (2 at 2.45 and 4 at 2.53 Å), 4 Ti at 2.90 Å and 3 V (1 at 3.13 and 2 at 3.22 Å)", "Si": "1 Si at 2.35 Å, 6 V (2 at 2.45 and 4 at 2.53 Å) and 2 Ti at 2.55 Å"}, "lowest_mixture_of_other_formulas": [{"formula": "Ti2V3Si4", "space_group": "P2_1/c", "share_of_atoms": 0.36, "formation_energy_eV_per_atom": -0.751, "structure_is_from": "Alexandria"}, {"formula": "V5Si3", "space_group": "I4/mcm", "share_of_atoms": 0.32, "formation_energy_eV_per_atom": -0.622, "structure_is_from": "the Materials Project"}, {"formula": "Ti3V2Si3", "space_group": "P6_3/mcm", "share_of_atoms": 0.32, "formation_energy_eV_per_atom": -0.799, "structure_is_from": "the Materials Project"}], "energy_above_that_mixture_meV_per_atom": 76}, "structure": {"cell": {"a": 6.485, "c": 3.223}, "sites": [["Ti", "2a", 0, 0, 0], ["V", "4h", 0.1704, 0.6704, 0.5], ["Si", "4g", 0.3719, 0.8719, 0]], "relaxed_in": "r²SCAN", "before_relaxation": {"source": "a calculated one from the Alexandria database", "space_group": "P4/mbm", "cell": {"a": 6.517, "c": 3.242}, "sites": [["Ti", "2a", 0, 0, 0], ["V", "4h", 0.1702, 0.6702, 0.5], ["Si", "4g", 0.3715, 0.8715, 0]]}}, "notes_on_the_results": {"notes": ["No lower state came from starting with parallel spins."]}, "run_times": {"relaxation_and_ground_state": ["The learned potential PET-OMat, first guess at the structure, which DFT may not use (10 atoms): 9 s on 4 vCPUs (Intel Xeon).", "r²SCAN single point, 5 runs (10 atoms): from 10 s (224 k-points, light settings) to 21 s (648 k-points) on 4 vCPUs (Intel Xeon), summing to 81 s.", "r²SCAN relaxation (10 atoms, 256 k-points, 4 steps): 22 s on 4 vCPUs (Intel Xeon).", "r²SCAN single point with band energies (10 atoms, 350 k-points, bands at 168 k-points): 7 s on 16 vCPUs (AMD EPYC).", "Together these used 9.3 vCPU-minutes."]}}